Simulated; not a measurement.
{"formula": "Zn3BeSe4", "space_group": "P-43m", "property": "band gap under pressure", "method": {"name": "r²SCAN, from cells of slightly less and more volume with the shape and atoms relaxed, at 0 K", "program": "dft", "known_error": "In our tests of r²SCAN on nine mostly stiff crystals without moments, the gap's dE/d ln V was on average 1.0 eV from the measured one and its dE/dP 7 meV per GPa, though a soft crystal's error per GPa can be many times that."}, "notes": ["The remaining notes are on the crystal's structure and ground state.", "The gap in r²SCAN is typically 20 to 30% too narrow, by our tests."], "values": {"gap_slope_with_pressure_meV_per_GPa": 72.8, "gap_slope_with_log_volume_eV": -4.99, "least_direct_gap_slope_with_log_volume_eV": -4.99, "hydrostatic_bulk_modulus_GPa": 68.5}, "structure": {"cell": {"a": 5.54}, "sites": [["Zn", "3c", 0, 0.5, 0.5], ["Be", "1a", 0, 0, 0], ["Se", "4e", 0.2367, 0.2367, 0.2367]], "relaxed_in": "r²SCAN", "starting_structure": "a calculated one, made by putting other elements into a structure from the Materials Project or the Crystallography Open Database and relaxing it with the learned potential PET-OMat"}, "ground_state": {"method": "r²SCAN", "program": "dft", "energy_above_hull_meV_per_atom": 17, "band_gap_eV": 2.48, "magnetic_order": "none"}, "notes_on_the_results": {"notes": ["With 2% less and more volume (steps of 0.02 in ln V), and the shape and atoms relaxed, the pressure changes by +1.43 and −1.31 GPa, which is a bulk modulus of 68.5 GPa.", "The r²SCAN gap changes by +101 meV when squeezed and by −99 meV when stretched, so dE/d ln V is −4.99 eV and dE/dP is 72.8 meV per GPa.", "The gap stays direct, so the least direct gap has nearly the same slope."]}, "run_times": {"this_property": ["r²SCAN relaxation in a fixed cell, 3 runs (8 atoms, 256 k-points, 2 steps): 12 to 18 s each on 4 vCPUs (AMD EPYC), summing to 45 s.", "r²SCAN single point with band energies, 3 runs (8 atoms, 54 k-points, bands at 18 k-points): 8 to 13 s each on 4 vCPUs (AMD EPYC), summing to 29 s.", "Together these used 4.9 vCPU-minutes."]}}